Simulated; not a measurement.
{"material": "amorphous SiO₂/largely crystalline HfO₂ with an oxide layer of 50% Ce and 50% Te", "family": "dipole layers between amorphous silica and largely crystalline hafnia", "design": {"dopant": "Ce", "codopant": "Te", "share": 50}, "added_cations_1e14_per_cm2": {"Ce": 3.63, "Te": 3.63}, "method": "Learned potentials made this structure. NEP89 quenched the two films, and PET-MAD relaxed them, and then, with every mass set to 25 u, melted the middle of the stack at 5000 K, held it at 3200 K for 4.5 ps, cooled it to 1400 K in 9 ps and then to 100 K, and relaxed it. r²SCAN at 500 eV (PAW, Γ point, dipole correction) then relaxed it for up to 12 steps, towards 0.12 eV/Å. Atoms tagged 0 stayed where the potentials put them, and those tagged 2 moved as one body. The undoped stacks' and crystalline oxides' values were calculated beforehand in the DFT code, with the same PAW files. A threshold shift is the vacuum step of a blank, which is the same stack with a layer of HfO₂, less this stack's.", "check_against_measurements": "This method missed its check: for six elements, differences between mean shifts were 0.32 V off, where 0.25 was allowed and predicting no change gives 0.44. That supports a large change's direction, and not its size. The other quantities are unchecked. No measured shift was compared for Ce. No measured shift was compared for Te.", "limits": "There is no silicon channel, gate metal or fixed charge, and the layer was put at the interface by hand. The potentials have no explicit long-range electrostatics. PET-MAD's energies favour large dipoles more than r²SCAN's do, so it probably exaggerates differences between layers. The slab's free faces can set its gap. The melt's height is fixed by an assumed volume for each oxide, which the added thickness mostly repeats.", "note": "This is one small glass. Its step scatters from glass to glass by 0.6 to 1.2 V, depending on the layer, so only the mean of many is a prediction. A state's shares are as the DFT code divides it among the atoms, and another division would give other shares.", "zero_of_the_shifts": "The blank only adds HfO₂ to HfO₂, which should shift nothing, yet its vacuum step lies 0.26 ± 0.05 V from that of the stack with no layer, for an unknown cause. So the zero of these shifts is unsure by about that much, and those from the blank were mostly more negative than the measured ones.", "threshold_shift_of_all_cells_V": {"mean": -0.607, "standard_error": 0.07, "cells": 121, "mean_from_the_stack_with_no_layer": -0.352}, "r2SCAN": {"vacuum_step_hafnia_less_silica_eV": -1.331, "slab_gap_eV": 1.623, "highest_filled_state_shares": {"O": 0.94, "Si": 0.0, "Hf": 0.06, "Te": 0.0, "Ce": 0.0}, "lowest_empty_state_shares": {"O": 0.05, "Si": 0.0, "Hf": 0.0, "Te": 0.0, "Ce": 0.94}, "threshold_shift_V": -0.294, "largest_force_left_eV_per_angstrom": 0.088, "dopants": {"Ce": {"effective_coordination_number": 4.59, "oxygen_bond_angstrom": 2.206, "share_of_its_oxygens_on_Si": 0.4, "share_of_its_oxygens_on_Hf": 0.45}, "Te": {"effective_coordination_number": 3.2, "oxygen_bond_angstrom": 1.908, "share_of_its_oxygens_on_Si": 0.43, "share_of_its_oxygens_on_Hf": 0.36}}, "Si_O_Si_bridges": 41, "oxygens_on_one_Si": 14, "O_O_bonds": 0}, "structure_from_the_learned_potentials": {"cell_angstrom": [10.5, 10.5, 30.0], "elements": "O Si O O O O O O O O O O O Si Si Si O O Si Si O O O O Si Si O Si Si O Si O Si O O O O Si O Si Si O O O Si O O O O O Si O O O O O O O Si O Si O Si O O Si Si Si Si O O O O Hf O O O Hf O O O Hf O O Hf O O Hf Hf O O Hf O O O O Hf O O O O Hf Hf O Hf O Hf Hf O Hf O O O Hf O O Hf O O Hf O O O Hf Hf O Hf O O O O Hf Hf O O Hf O O O O O Hf O O Te O Ce O O Ce O Ce O Te O O O O O O O O Ce Te O Te O O", "tags": "100110001110111100110010000011100110110001111101011010011110000111001100121121222111221122211111122121222221211212221121221121112212211221112221111111111111111111111111", "positions_angstrom": [[8.685, 0.335, 11.46], [8.002, 7.991, 6.169], [7.133, 3.147, 7.54], [7.932, 6.534, 9.579], [8.644, 6.753, 14.763], [8.863, 3.274, 5.632], [6.727, 7.056, 5.782], [1.797, 2.548, 8.619], [4.293, 3.987, 17.24], [3.361, 5.673, 11.103], [5.093, 6.812, 15.464], [3.029, 1.208, 6.705], [9.316, 8.563, 12.778], [8.582, 9.229, 11.514], [4.116, 2.819, 13.307], [4.472, 7.045, 13.996], [7.755, 9.486, 5.507], [6.931, 1.698, 5.283], [4.784, 5.088, 11.638], [5.664, 9.422, 12.215], [6.109, 5.636, 7.915], [7.339, 0.576, 7.643], [5.06, 5.872, 13.017], [2.779, 5.827, 8.521], [5.842, 5.8, 6.328], [6.678, 1.872, 8.41], [9.803, 2.257, 8.088], [6.895, 0.259, 6.085], [4.314, 8.79, 9.574], [0.876, 0.537, 12.94], [1.043, 4.871, 17.601], [10.271, 7.116, 8.3], [10.006, 3.238, 6.769], [6.061, 0.338, 12.884], [7.641, 2.472, 12.394], [5.298, 10.439, 6.087], [5.902, 5.304, 10.518], [8.37, 1.873, 11.058], [10.113, 4.796, 7.215], [2.876, 5.554, 6.921], [8.895, 7.682, 8.958], [7.202, 1.935, 9.917], [2.911, 3.724, 13.927], [4.701, 9.657, 10.906], [9.744, 7.342, 13.739], [1.019, 6.034, 10.502], [8.03, 8.326, 7.754], [4.616, 3.505, 11.908], [1.516, 6.285, 6.336], [1.789, 2.688, 11.316], [6.767, 1.661, 13.504], [4.183, 9.732, 8.253], [9.726, 2.663, 10.553], [0.881, 2.665, 6.12], [4.234, 6.1, 6.197], [9.23, 8.712, 10.131], [4.923, 8.474, 13.303], [2.905, 8.028, 9.903], [2.452, 6.458, 9.953], [3.01, 3.944, 6.727], [10.464, 6.344, 6.876], [6.355, 4.455, 5.513], [4.367, 0.51, 7.29], [5.543, 2.571, 14.115], [0.706, 0.633, 9.968], [6.352, 6.314, 9.347], [2.219, 2.569, 7.039], [7.271, 3.165, 5.927], [0.331, 2.097, 9.366], [5.462, 7.67, 9.373], [9.401, 7.14, 5.87], [5.075, 1.674, 8.193], [7.445, 10.106, 20.966], [9.168, 10.164, 24.289], [0.356, 10.002, 20.945], [9.085, 9.933, 18.955], [5.668, 8.701, 22.896], [9.608, 5.89, 20.595], [2.168, 0.924, 22.709], [2.169, 3.449, 22.897], [7.419, 0.958, 24.665], [7.546, 8.621, 19.514], [4.014, 7.302, 21.102], [7.24, 7.462, 17.728], [7.417, 7.582, 23.185], [3.917, 6.208, 24.657], [7.807, 1.242, 14.682], [3.795, 3.452, 19.159], [2.169, 10.166, 24.29], [3.92, 9.016, 24.717], [9.166, 0.918, 22.706], [5.592, 0.642, 20.551], [7.284, 2.059, 20.581], [2.092, 2.362, 19.19], [2.562, 1.268, 16.516], [7.161, 7.316, 20.998], [7.783, 3.495, 19.09], [3.919, 0.958, 24.66], [2.169, 8.699, 22.898], [10.181, 0.991, 16.17], [5.669, 6.175, 22.704], [2.222, 6.036, 20.573], [3.918, 2.333, 23.19], [9.168, 3.444, 22.901], [5.668, 4.918, 24.286], [7.415, 3.768, 24.715], [3.917, 7.585, 23.187], [0.679, 1.695, 17.887], [7.417, 9.016, 24.712], [4.055, 8.472, 19.347], [4.75, 1.495, 18.583], [0.42, 3.765, 24.715], [7.876, 4.871, 20.462], [5.669, 10.167, 24.289], [9.17, 8.695, 22.898], [0.416, 6.206, 24.665], [9.204, 0.759, 20.583], [4.0, 2.065, 21.0], [9.172, 6.168, 22.705], [2.034, 0.869, 20.625], [2.163, 6.173, 22.707], [3.919, 3.768, 24.715], [0.662, 4.812, 20.826], [0.423, 8.729, 19.348], [0.418, 7.579, 23.191], [2.287, 4.997, 18.659], [5.683, 5.773, 20.631], [5.119, 6.725, 18.938], [0.419, 9.015, 24.717], [7.418, 6.209, 24.657], [5.812, 4.094, 19.337], [2.168, 4.917, 24.289], [7.417, 2.331, 23.191], [0.533, 7.377, 21.069], [3.839, 4.781, 20.732], [0.419, 2.33, 23.189], [5.668, 3.45, 22.895], [9.281, 7.452, 19.301], [1.368, 0.013, 18.769], [0.343, 1.984, 21.138], [5.671, 0.924, 22.708], [9.168, 4.916, 24.289], [0.416, 0.956, 24.661], [0.421, 8.047, 14.681], [4.273, 0.594, 16.934], [0.958, 3.425, 16.873], [1.344, 2.052, 14.513], [3.735, 10.047, 20.584], [2.208, 7.665, 19.195], [9.032, 7.011, 16.85], [1.222, 5.876, 16.264], [1.197, 4.698, 12.238], [9.402, 2.134, 18.846], [8.34, 0.468, 16.363], [0.186, 3.388, 13.662], [10.138, 5.264, 18.329], [7.025, 8.763, 11.639], [8.43, 9.234, 15.871], [3.679, 9.43, 17.517], [10.377, 6.11, 12.937], [0.38, 8.206, 17.273], [7.57, 4.427, 17.327], [5.695, 5.47, 17.059], [1.836, 7.654, 15.85], [3.361, 1.377, 13.201], [2.034, 0.795, 11.477], [5.81, 9.598, 19.122], [2.831, 6.986, 14.141]]}, "structure_after_r2SCAN": {"cell_angstrom": [10.5, 10.5, 30.0], "elements": "O Si O O O O O O O O O O O Si Si Si O O Si Si O O O O Si Si O Si Si O Si O Si O O O O Si O Si Si O O O Si O O O O O Si O O O O O O O Si O Si O Si O O Si Si Si Si O O O O Hf O O O Hf O O O Hf O O Hf O O Hf Hf O O Hf O O O O Hf O O O O Hf Hf O Hf O Hf Hf O Hf O O O Hf O O Hf O O Hf O O O Hf Hf O Hf O O O O Hf Hf O O Hf O O O O O Hf O O Te O Ce O O Ce O Ce O Te O O O O O O O O Ce Te O Te O O", "tags": "100110001110111100110010000011100110110001111101011010011110000111001100121121222111221122211111122121222221211212221121221121112212211221112221111111111111111111111111", "positions_angstrom": [[8.729, 0.439, 11.391], [8.002, 7.991, 6.169], [7.133, 3.147, 7.54], [7.952, 6.533, 9.584], [8.772, 7.028, 14.771], [8.863, 3.274, 5.632], [6.727, 7.056, 5.782], [1.797, 2.548, 8.619], [4.498, 4.277, 17.19], [3.427, 5.744, 11.093], [5.16, 7.055, 15.416], [3.029, 1.208, 6.705], [9.42, 8.777, 12.744], [8.636, 9.339, 11.466], [4.2, 2.928, 13.359], [4.53, 7.196, 13.944], [7.755, 9.486, 5.507], [6.931, 1.698, 5.283], [4.842, 5.167, 11.648], [5.729, 9.549, 12.176], [6.109, 5.636, 7.915], [7.339, 0.576, 7.643], [5.132, 6.003, 12.996], [2.779, 5.827, 8.521], [5.842, 5.8, 6.328], [6.678, 1.872, 8.41], [9.803, 2.257, 8.088], [6.895, 0.259, 6.085], [4.359, 8.822, 9.579], [0.923, 0.706, 12.93], [1.214, 5.177, 17.584], [10.271, 7.116, 8.3], [10.006, 3.238, 6.769], [6.121, 0.469, 12.85], [7.7, 2.587, 12.37], [5.298, 10.439, 6.087], [5.946, 5.319, 10.512], [8.388, 1.972, 11.024], [10.113, 4.796, 7.215], [2.876, 5.554, 6.921], [8.895, 7.682, 8.958], [7.191, 1.989, 9.914], [3.03, 3.862, 13.993], [4.774, 9.748, 10.859], [9.87, 7.594, 13.73], [1.076, 6.1, 10.528], [8.03, 8.326, 7.754], [4.669, 3.592, 11.947], [1.516, 6.285, 6.336], [1.832, 2.83, 11.378], [6.847, 1.774, 13.491], [4.183, 9.732, 8.253], [9.742, 2.745, 10.514], [0.881, 2.665, 6.12], [4.234, 6.1, 6.197], [9.244, 8.75, 10.096], [4.956, 8.619, 13.245], [2.951, 8.065, 9.904], [2.5, 6.499, 9.944], [3.01, 3.944, 6.727], [10.464, 6.344, 6.876], [6.355, 4.455, 5.513], [4.367, 0.51, 7.29], [5.637, 2.677, 14.14], [0.748, 0.709, 10.032], [6.373, 6.327, 9.337], [2.219, 2.569, 7.039], [7.271, 3.165, 5.927], [0.329, 2.133, 9.361], [5.501, 7.695, 9.382], [9.401, 7.14, 5.87], [5.075, 1.674, 8.193], [7.681, 10.45, 20.907], [9.395, 10.534, 24.218], [0.568, 10.35, 20.88], [9.311, 10.291, 18.871], [5.895, 9.071, 22.825], [9.83, 6.245, 20.537], [2.395, 1.294, 22.638], [2.396, 3.819, 22.826], [7.646, 1.328, 24.594], [7.778, 8.977, 19.456], [4.25, 7.667, 21.028], [7.449, 7.745, 17.72], [7.644, 7.952, 23.114], [4.143, 6.578, 24.586], [7.904, 1.36, 14.655], [4.004, 3.792, 19.115], [2.395, 10.536, 24.219], [4.146, 9.386, 24.646], [9.393, 1.288, 22.635], [5.818, 0.984, 20.499], [7.482, 2.41, 20.516], [2.307, 2.697, 19.122], [2.714, 1.588, 16.473], [7.384, 7.673, 20.927], [7.99, 3.853, 19.039], [4.145, 1.328, 24.59], [2.395, 9.069, 22.827], [10.336, 1.276, 16.15], [5.896, 6.545, 22.633], [2.449, 6.392, 20.511], [4.145, 2.703, 23.119], [9.395, 3.814, 22.83], [5.895, 5.288, 24.215], [7.642, 4.138, 24.645], [4.144, 7.955, 23.116], [0.871, 2.021, 17.857], [7.644, 9.386, 24.641], [4.277, 8.836, 19.269], [4.952, 1.831, 18.509], [0.646, 4.135, 24.645], [8.098, 5.226, 20.402], [5.896, 10.537, 24.218], [9.397, 9.065, 22.827], [0.642, 6.576, 24.595], [9.428, 1.109, 20.524], [4.227, 2.421, 20.926], [9.398, 6.538, 22.634], [2.264, 1.217, 20.566], [2.389, 6.543, 22.636], [4.146, 4.138, 24.644], [0.888, 5.181, 20.8], [0.658, 9.073, 19.283], [0.644, 7.949, 23.12], [2.483, 5.329, 18.6], [5.894, 6.137, 20.563], [5.301, 7.067, 18.863], [0.646, 9.385, 24.646], [7.644, 6.579, 24.586], [6.026, 4.453, 19.273], [2.395, 5.287, 24.218], [7.644, 2.701, 23.12], [0.761, 7.736, 20.994], [4.056, 5.136, 20.678], [0.645, 2.7, 23.119], [5.895, 3.82, 22.824], [9.509, 7.812, 19.234], [1.601, 0.35, 18.722], [0.57, 2.337, 21.055], [5.898, 1.294, 22.637], [9.395, 5.286, 24.218], [0.643, 1.326, 24.59], [0.552, 8.319, 14.646], [4.45, 0.967, 16.86], [1.108, 3.74, 16.856], [1.441, 2.201, 14.496], [3.961, 10.398, 20.523], [2.438, 8.013, 19.12], [9.233, 7.284, 16.838], [1.338, 6.184, 16.249], [1.321, 4.905, 12.334], [9.595, 2.475, 18.799], [8.512, 0.734, 16.364], [0.294, 3.608, 13.712], [10.322, 5.574, 18.343], [7.09, 8.866, 11.637], [8.638, 9.498, 15.93], [3.911, 9.787, 17.426], [10.494, 6.345, 12.963], [0.615, 8.532, 17.206], [7.781, 4.775, 17.272], [5.877, 5.788, 17.021], [1.976, 7.931, 15.795], [3.428, 1.498, 13.268], [2.086, 0.963, 11.485], [6.037, 9.941, 19.065], [2.896, 7.112, 14.082]]}, "run_times": ["melt and quench of 2 cells with the learned potential PET-MAD, 64 runs (168 atoms): 3,313 to 7,117 s each on 4 vCPUs (AMD EPYC).", "r²SCAN relaxation, 127 runs (168 atoms): 425 to 18,325 s each on 16 vCPUs (AMD EPYC, Intel Xeon).", "HSE06 single point, 4 runs (168 atoms): 764 to 3,109 s each on 16 vCPUs (AMD EPYC, Intel Xeon)."]}